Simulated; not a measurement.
{"step": "Rh(cyclo[CCHCHCHCH])* → Rh* + cyclo[CCHCHCHCH]*", "covered_by": "Si*, 24 in the cell, or 15.2 a nm²", "face": "MnP-type RhSi(011)", "about": "Part of a network of reactions for the thermal atomic layer deposition of RhSi on itself. The slab was cut from the crystal at rev-vdW-DF2's lattice (a = 5.570, b = 3.107, c = 6.393 Å), and is 7.0 Å thick, with its lowest 50% of atoms held and Si outermost. In rev-vdW-DF2 it had the lowest surface energy of 38 endings of 9 low-index faces that aren't polar, each in its smallest cell, at chemical potentials midway between those of the film's equilibria with its two neighbouring solids. In rev-vdW-DF2's tests of this slab with Cl, CO and an adatom, a finer k-mesh than the energies' moved an energy of adsorption by up to 0.02 eV (1.2%), and more held layers by 0.05 eV (3.8%), where the percentages are of those energies' mean size. The film is taken to be this form of the crystal, though it may grow in another, or be amorphous.", "method": "Plane-wave PAW DFT in our DFT code. rev-vdW-DF2 made the structures and vibrations, from starts that learned potentials proposed, and r²SCAN+rVV10, optB88-vdW and RPBE are single points on those structures. optB88-vdW is close kin to rev-vdW-DF2, so their agreement shows little. RPBE has no dispersion, so it binds large fragments too weakly, to the slab and to each other. A star marks what is adsorbed. Energies are electronic, with no zero-point energy unless they say so. PET-MAD ran with D3 dispersion. The slab is Rh48Si48, with its lowest 48 atoms held, in a cell of 1.58 nm² by 27.5 Å, with a dipole correction. Its k-mesh is 2×2 shifted for structures and 2×2 shifted for energies, which are extrapolated from a Gaussian smearing of 0.2 eV. Each energy had a search for lower electronic states. rev-vdW-DF2's also tested for a magnet, and the other methods have spin only where it found one. In a bond or a structure the slab's atoms are marked (s) and the layer's (l), and z is from the slab's highest atom under the layer alone. Atoms count as bonded within 1.22 times the sum of their covalent radii plus 0.1 Å, and hollows of different stacking aren't told apart. Wavenumbers are with the slab held still, so by the reduced mass the stretch of a bond to one of its atoms is too low, by up to about half where that atom is much the lighter. The layer is held still too, so the stretch of a heavy atom's bond to one of its light atoms can be several times too low. The layer serves as the surface. Its atoms stay near their places in the lowest arrangement found in which all touch the slab, and none of the slab's moves by over about 1.8 Å. Each energy is taken against that layer alone. Whatever the equation names is added to the whole layer. Whether such a layer would form, or last at a process's temperature, isn't tested here. Each reactant and product is at its lowest found, in a cell of its own with the whole layer.", "the_layer_alone_in_rev-vdW-DF2": {"copies_by_their_bonds": {"Si to 2 Rh and 1 Si": 8, "Si to 1 Si": 7, "Si to 1 Rh and 1 Si": 5, "Si to 1 Rh and 2 Si": 4}, "contacts_of_bonding_length_between_copies": {"Si–Si": 34}}, "search": "The learned potential PET-MAD began 32 scans, and refined the lowest. DFT tried 2 of its lowest paths, and a lower one may exist. Moves between sites are taken to be faster than the step.", "known_errors": ["Against 15 barriers of small molecules on Ru, Rh, Ir and NiAl, derived from measurements (three are those of functionals that match molecular beams, one of them RPBE), the mean absolute error was 0.41 eV (46% of the mean size) in rev-vdW-DF2, 0.50 (55%) in r²SCAN+rVV10, 0.35 (39%) in optB88-vdW and 0.16 (18%) in RPBE. On average rev-vdW-DF2 put the 7 from the gas 0.56 eV (77%) too low, the 5 splittings on the surface 0.29 eV (31%) too low and the 3 recombinations 0.28 eV (22%) too high. In rev-vdW-DF2, 29 differences between them of over 0.2 eV (0.87 on average) were 58% off, and 86% had the right sign. So rev-vdW-DF2 missed our pass mark (0.2 eV and 25%, with differences under 50% off and 85% right in sign). RPBE met it. Trends between faces are barely tested. No measured case had a halogen, a precursor or a large ligand, or was on Mo or a silicide.", "In all 26 whole reactions that were checked against tabulated enthalpies (of metal halides, carbonyls and RuO₄), all four methods put the way from the gaseous precursor to the film too far uphill, by a mean 1.6 to 1.9 eV a molecule (47% to 57% of the mean size). Their spread doesn't show this error, and how it's shared among the steps is unknown.", "That check is of clean faces. Among spectators only two values were checked, water's binding among O on Ru and CO's barrier to burning among O on Rh (with 0.44 of a layer, against the measured 0.5), and the mean absolute error was 0.18 eV (20% of the mean size) in rev-vdW-DF2, 0.33 (37%) in r²SCAN+rVV10, 0.18 (21%) in optB88-vdW and 0.27 (30%) in RPBE. These are too few for a pass.", "A lower arrangement may exist. A fragment that is no step's reactant has seldom had such a start.", "Of 161 random states and tops on covered faces, a search twice as long from another seed found one lower by over 0.1 eV for 29 (18%), by 1.12 eV at most, and only a higher one for 25. It found one for 1 of the 2 that had none.", "In 14 random cases with no spin in the narrower cells, VASP's r²SCAN+rVV10 gave the saddles' heights over their two ends within 0.008 eV of this program's on average (1.0% of their mean size), and 0.04 eV at worst."], "outcome": "The top is a saddle that was converged on DFT's forces, with a negative curvature along its mode. DFT relaxations from its two sides gave the structures before and after it. Those could stop at 0.05 eV/Å, so either may be a shelf and no true minimum.", "top_above_the_reactants_eV": {"covered": {"rev-vdW-DF2": 1.24, "r²SCAN+rVV10": 1.58, "optB88-vdW": 1.15, "RPBE": 1.24, "range": "0.43 eV, 33% of their mean size (0.43 eV without RPBE)"}, "clean": {"rev-vdW-DF2": 1.65, "r²SCAN+rVV10": 1.78, "optB88-vdW": 1.58, "RPBE": 1.59}}, "top_above_the_products_eV": {"covered": {"rev-vdW-DF2": 0.77, "r²SCAN+rVV10": 0.99, "optB88-vdW": 0.72, "RPBE": 0.92, "range": "0.27 eV, 32% of their mean size (0.27 eV without RPBE)"}, "clean": {"rev-vdW-DF2": 0.48, "r²SCAN+rVV10": 0.51, "optB88-vdW": 0.5, "RPBE": 0.42}}, "reaction_energy_eV": {"covered": {"rev-vdW-DF2": 0.48, "r²SCAN+rVV10": 0.59, "optB88-vdW": 0.44, "RPBE": 0.31, "range": "0.28 eV, 62% of their mean size (0.15 eV without RPBE)", "signs": "agree"}, "clean": {"rev-vdW-DF2": 1.17, "r²SCAN+rVV10": 1.27, "optB88-vdW": 1.08, "RPBE": 1.17}}, "rise_of_the_top_from_the_clean_face_eV": {"rev-vdW-DF2": -1.37, "r²SCAN+rVV10": -1.4, "optB88-vdW": -1.37, "RPBE": -1.35, "range": "0.05 eV, 4% of their mean size (0.03 eV without RPBE)", "signs": "agree"}, "rates": {"about": "By transition-state theory, at kT/h over the highest in free energy of the top and the two sides, with no tunnelling, diffusion or count of equivalent paths. Where two fragments meet, a constant is per site, and is to be multiplied by both coverages. The adsorbate's atoms vibrate harmonically on a rigid slab, with imaginary modes and those under 50 cm⁻¹ raised to that, which understates the entropy of what is loosely bound. They leave out the layer's own vibrations and the entropy of its arrangements.", "°C": [200, 300, 400], "forward": {"rev-vdW-DF2_zero_point_change_to_the_top_eV": -0.04, "rev-vdW-DF2_prefactor_over_the_top_at_300_°C_per_s": "7.2e+12", "log10_rate_constant_per_s": {"rev-vdW-DF2": [0.0, 2.3, 3.9], "r²SCAN+rVV10": [-3.6, -0.7, 1.4], "optB88-vdW": [1.0, 3.1, 4.6], "RPBE": [0.1, 2.4, 3.9], "range": [4.6, 3.8, 3.2], "range_without_RPBE": [4.6, 3.8, 3.2]}}, "backward": {"rev-vdW-DF2_zero_point_change_to_the_top_eV": -0.02, "rev-vdW-DF2_prefactor_over_the_top_at_300_°C_per_s": "1.2e+12", "log10_rate_constant_per_s": {"rev-vdW-DF2": [4.1, 5.5, 6.4], "r²SCAN+rVV10": [1.7, 3.5, 4.8], "optB88-vdW": [4.6, 5.9, 6.8], "RPBE": [2.4, 4.1, 5.3], "range": [2.9, 2.4, 2.0], "range_without_RPBE": [2.9, 2.4, 2.0]}}}, "in_rev-vdW-DF2": {"apart": {"Rh(cyclo[CCHCHCHCH])*": "Rh to 3 Si; C to 1 Si", "Rh*": "Rh to 1 Rh and 5 Si", "cyclo[CCHCHCHCH]*": "C to 1 Si (×2)"}, "along_the_path": {"before": {"eV_against_the_top_on_the_structures_mesh": -0.06, "parting_Rh1–C2_Å": 2.39, "bonded": "Rh to 1 Rh and 6 Si; C to 1 Si (×2)"}, "top": {"eV_against_the_top_on_the_structures_mesh": 0.0, "parting_Rh1–C2_Å": 2.84, "bonded": "Rh to 1 Rh and 6 Si; C to 1 Si (×2)"}, "after": {"eV_against_the_top_on_the_structures_mesh": -0.16, "parting_Rh1–C2_Å": 3.47, "bonded": "Rh to 1 Rh and 6 Si; C to 1 Si (×2)"}}, "at_the_top": {"bonds_to_the_slab_Å": {"Rh1–Si(s)": [2.32], "Rh1–Si(l)": [2.39, 2.4, 2.45, 2.45, 2.52], "Rh1–Rh(s)": [2.96], "C2–Si(l)": [1.88], "C3–Si(l)": [1.98]}, "own_bonds_Å": {"C2–C3": 1.52, "C3–C5": 1.48, "C5–C7": 1.37, "C2–C9": 1.39, "C7–C9": 1.44}, "bader_charge_e": -2.18, "bader_charges_e": {"Rh1": -0.96, "C2": -0.71, "C3": -0.56, "C5": -0.05, "C7": -0.03, "C9": -0.05}, "work_function_eV": {"the_layer_alone": 4.76, "with_it": 4.43}, "wavenumbers_cm-1": "69 116 134 170 180 193 198 263 320 549 631 731 793 822 830 903 922 972 991 1037 1084 1145 1201 1338 1364 1504 2934 3088 3109 3129", "structure_Å": "Rh1 0.00 0.00 1.80; C2 0.97 1.27 4.15; C3 1.22 2.78 4.23; H4 2.08 3.01 4.89; C5 -0.06 3.32 4.75; H6 -0.22 4.38 4.96; C7 -0.94 2.30 4.97; H8 -1.95 2.41 5.37; C9 -0.31 1.05 4.63; H10 -0.78 0.07 4.74; Rh(s) -0.67 -1.35 -0.75; Si(s) 1.33 -0.08 -0.10; Si(l) 1.92 -0.07 3.24; Si(l) -2.19 -0.66 1.09; Si(l) -1.76 1.74 1.29; Si(l) 0.58 2.23 0.97; Si(l) 1.30 -2.07 1.88; Si(l) 1.87 3.43 2.48"}}, "doubts": ["Some of these results are doubtful; see the notes after them."], "notes_on_the_results": {"doubts": ["Rh(cyclo[CCHCHCHCH])* moves an atom of the slab or the layer by 1.22 Å, so it doesn't simply lie on the face as that was cut.", "In rev-vdW-DF2 1 of 5 starts of Rh(cyclo[CCHCHCHCH])* didn't stay as they were. The lowest of those moved an atom of the surface by 1.7 Å, 0.04 eV above the given state.", "On a rigid slab the saddle has no imaginary mode, so its lowest one is left out of the rates.", "The top moves an atom of the slab or the layer by 1.03 Å, so it doesn't simply lie on the face as that was cut."]}, "run_times": ["a search for a fragment's layers with the learned potential PET-MAD (132 atoms): 6,828 s on 16 vCPUs (AMD EPYC).", "anneals by molecular dynamics, and relaxations with a learned potential, and not DFT (120 atoms): 67 s on one shared H100.", "relaxations with a learned potential, and not DFT (120 atoms): 1 s on one shared H100.", "rev-vdW-DF2 relaxation of a slab in our DFT code, 5 runs (120 atoms): 104 to 183 s each on 16 vCPUs (AMD EPYC, Intel Xeon).", "rev-vdW-DF2 single point on a slab in our DFT code, with a search for lower electronic states, 4 runs (120 to 130 atoms): 88 to 828 s each on 16 vCPUs (AMD EPYC, Intel Xeon).", "a search for a fragment's poses with the learned potential PET-MAD (130 atoms): 1,519 s on 16 vCPUs (AMD EPYC).", "a search for a step's saddles with the learned potential PET-MAD (130 atoms): 3,082 s on 16 vCPUs (Intel Xeon).", "rev-vdW-DF2 search for a saddle and its ends in our DFT code, with the learned potential PET-MAD choosing the steps (130 atoms): 1,131 s on 16 vCPUs (AMD EPYC).", "r²SCAN+rVV10 single point on a slab in our DFT code, with a search for lower electronic states, 2 runs (120 to 130 atoms): 208 to 285 s each on 16 vCPUs (AMD EPYC, Intel Xeon).", "optB88-vdW single point on a slab in our DFT code, with a search for lower electronic states, 2 runs (120 to 130 atoms): 70 to 79 s each on 16 vCPUs (AMD EPYC, Intel Xeon).", "RPBE single point on a slab in our DFT code, with a search for lower electronic states, 2 runs (120 to 130 atoms): 33 to 76 s each on 16 vCPUs (AMD EPYC, Intel Xeon).", "rev-vdW-DF2 force constants of an adsorbate by finite differences in our DFT code, 2 runs (130 atoms): 941 to 965 s each on 16 vCPUs (AMD EPYC)."]}